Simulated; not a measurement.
{"formula": "K2PuSbTe4", "space_group": "P2/m", "property": "magnetic ground state among collinear orders", "method": {"name": "r²SCAN+rVV10", "program": "dft", "known_error": "On compounds of Ce, Yb and the actinides in our tests, it told rightly whether a magnet has a net moment or is an antiferromagnet in 29 of 41, and gave moments to 30 of 43 that have no magnetic order."}, "notes": ["The moments are spins alone, and a site's is that within a sphere whose radius is about 0.4 of its atom's shortest bond.", "A label such as Te1 counts that element's sites, in the structure's order.", "The values with spin–orbit coupling rest on a further run, with no atom moved and the spins started along c. All the others leave it out. A small change in an actinide's spin doesn't show that the coupling matters little.", "A partly filled 5f shell has several states in r²SCAN, and a calculation can end in one that is up to 0.1 eV per atom above the lowest, with another gap and another ranking of the magnetic orders.", "The moments on plutonium are the spins alone, without the orbital moment, which opposes the spin and is usually as large or larger. The real moments on plutonium, and their order, may be quite different, or they may vanish. With five 5f electrons plutonium's real moment is about 1 μB at most, and with six it is zero, so a larger spin here doesn't mean a larger real moment.", "The ground state's two gaps alone don't show whether spin–orbit coupling has inverted the bands.", "With moments on an open 5f shell, the gap in r²SCAN+rVV10 was typically one to two thirds of HSE06's in our tests, both without spin–orbit coupling, which may narrow them.", "With spin–orbit coupling a gap in r²SCAN+rVV10 is usually too narrow, unless the bands are inverted, so it needn't be nearer the real one than the gap without."], "caution": "Some of these results are doubtful; see the notes after them.", "structure": {"cell": {"a": 7.903, "b": 4.508, "c": 8.481, "beta": 107.87}, "sites": [["K", "1a", 0, 0, 0], ["K", "1e", 0.5, 0.5, 0], ["Pu", "1f", 0, 0.5, 0.5], ["Sb", "1g", 0.5, 0, 0.5], ["Te", "2m", 0.2429, 0, 0.7116], ["Te", "2n", 0.2683, 0.5, 0.2888]], "relaxed_in": "r²SCAN+rVV10", "starting_structure": "a calculated one from the Alexandria database"}, "values": {"magnetic_order": "ferromagnetic", "kind_of_order_is_decided_in_this_method": false, "net_moment_μB_per_formula_unit": 5.0, "magnetisation_T": 0.2, "site_moments_μB": {"Pu": 4.97, "Te1": -0.06}, "with_spin_orbit": {"sizes_of_spin_moments_μB": {"Pu": 4.77}, "net_spin_moment_μB_per_formula_unit": 4.86}, "without_it_on_the_same_k_points": {"sizes_of_spin_moments_μB": {"Pu": 4.97}, "net_spin_moment_μB_per_formula_unit": 5.0}, "list_of_orders": null}, "ground_state": {"method": "r²SCAN+rVV10", "program": "dft", "energy_above_hull_meV_per_atom": 6}, "notes_on_the_results": {"notes": ["The magnetic order is undecided, since the lowest states are too close to rank with confidence. One of them has opposed spins and no net moment, and the values are for another.", "No state is clearly lower than this one, of those found from nine collinear starts. With the two compared states relaxed and with the full k-points, the lowest of the other orders lies 0.1 meV per Pu below this state, which is too little to count. The gap depends on the order: in r²SCAN+rVV10 and on the same k-points, another state, with opposed spins and no net moment, has a gap that is 0.09 eV wider.", "The runs that ranked the magnetic orders may have filled the f orbitals differently, so the energies of the first, rougher runs aren't listed.", "A run with spin–orbit coupling can settle in several states, so it was started both afresh and from the saved density of a run without the coupling. The two ended 1 meV per Pu atom apart, which is too close to rank. The values with the coupling are those of the fresh start, and the start from the density had a gap of 0.67 eV. These starts can't rule out a still lower state. Each run that read the density was on the DFT code, and its time includes a repeat of the run that saved it."]}}